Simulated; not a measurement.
{"material": "amorphous Ga₃₇In₃₂Sn₃₁ oxide", "nominal_atomic_percent": {"Ga": 13.94, "In": 12.05, "O": 62.34, "Sn": 11.68}, "how_its_cells_were_made": "The learned potential PET-MAD-S 1.6 cooled 6 melts of about 100 atoms (starting temperature 3600 to 4000 K) at 80 to 88 K/ps, with its pressure corrected to DFT's, to 45% of their starting temperature, and then to 300 K in a few ps. VASP, in r²SCAN+rVV10 without spin, then relaxed each glass's atoms and volume at 0 K. Springs kept the hot anions from pairing. So fast a quench leaves more disorder than a real glass has, and the composition may really crystallise or unmix.", "cell": "Number 3 of 6. One cell's values scatter about the glass's.", "atoms_in_the_cell": {"Ga": 14, "In": 12, "O": 61, "Sn": 11}, "structure": {"method": "A learned potential's quench, last relaxed in r²SCAN+rVV10 by our DFT code.", "cubic_cell_side_angstrom": 10.807, "positions_angstrom": {"Ga": [[1.69, 4.71, 4.92], [10.44, 2.75, 8.43], [0.61, 8.48, 9.54], [4.85, 2.33, 10.24], [5.28, 1.49, 3.55], [3.94, 10.42, 5.71], [9.56, 4.65, 5.99], [7.69, 2.31, 9.51], [1.96, 1.54, 3.45], [5.88, 10.43, 7.99], [3.65, 10.06, 2.64], [4.3, 7.84, 6.78], [2.01, 2.97, 9.85], [6.03, 10.06, 10.69]], "In": [[7.33, 8.03, 2.0], [3.33, 3.83, 1.87], [0.86, 9.48, 6.27], [6.46, 5.91, 4.91], [8.96, 0.88, 6.59], [9.22, 5.6, 10.15], [0.77, 9.04, 2.78], [2.89, 10.38, 10.52], [7.72, 2.94, 4.0], [8.15, 8.18, 8.08], [9.49, 10.43, 10.67], [1.62, 6.2, 0.66]], "O": [[9.9, 2.88, 6.6], [6.32, 1.24, 10.13], [6.78, 1.03, 7.19], [0.41, 0.52, 7.11], [3.15, 1.67, 10.42], [9.14, 1.36, 8.86], [7.55, 9.99, 1.02], [8.56, 6.86, 3.65], [10.62, 4.92, 0.93], [7.14, 9.69, 9.07], [5.52, 4.73, 6.58], [4.44, 6.76, 5.31], [9.8, 6.41, 6.59], [9.85, 9.69, 1.94], [9.24, 1.29, 1.17], [2.9, 8.99, 6.28], [6.33, 4.48, 3.11], [0.27, 2.51, 10.26], [10.72, 8.69, 4.64], [3.91, 1.25, 6.75], [10.73, 4.98, 4.45], [4.72, 6.9, 8.39], [8.13, 3.69, 10.76], [0.87, 10.14, 10.25], [10.24, 4.61, 8.57], [5.17, 3.29, 0.96], [1.55, 2.89, 8.07], [1.23, 2.79, 2.26], [7.69, 9.36, 3.73], [3.68, 2.11, 2.98], [2.83, 5.13, 3.53], [5.69, 5.48, 10.43], [7.93, 4.48, 5.33], [2.86, 8.46, 3.12], [0.43, 6.6, 9.78], [4.71, 10.58, 4.03], [5.85, 7.12, 3.14], [7.74, 6.29, 8.83], [2.54, 4.43, 10.79], [7.32, 7.45, 6.16], [5.88, 8.2, 0.38], [9.55, 8.61, 9.66], [0.51, 7.03, 2.21], [2.64, 8.03, 10.47], [9.05, 3.8, 2.59], [8.93, 1.17, 4.43], [9.11, 9.54, 6.66], [7.21, 3.48, 8.17], [5.34, 9.41, 6.57], [2.08, 0.31, 4.97], [0.97, 8.09, 7.79], [1.94, 10.77, 2.31], [4.49, 10.41, 1.09], [5.87, 2.43, 4.99], [4.69, 3.35, 8.68], [6.85, 1.49, 2.64], [1.81, 2.88, 4.96], [3.7, 6.23, 1.39], [1.98, 5.44, 6.57], [4.58, 10.12, 9.3], [8.17, 6.17, 1.17]], "Sn": [[10.32, 2.92, 1.26], [3.92, 6.83, 3.37], [5.61, 2.69, 6.93], [8.77, 8.29, 5.06], [9.85, 5.69, 2.73], [8.39, 0.14, 2.71], [6.74, 4.58, 1.19], [6.07, 5.19, 8.44], [4.46, 7.13, 10.45], [0.59, 6.11, 7.74], [1.91, 1.7, 6.53]]}}, "density": {"method": "The volume that VASP's r²SCAN+rVV10 gave after the learned potential's quench.", "known_error": "It was 4% from the measured density (root mean square) in 45 oxide glasses and dense films.", "g_per_cm3": 6.1}, "thermal_conductivity": {"method": "Calculated by the harmonic theory of Allen and Feldman, in r²SCAN+rVV10 without spin, by our plane-wave PAW DFT code. That relaxed the cell's atoms again at its volume, to 0.003 eV/Å, and found its force constants by perturbation theory, at 500 eV and Γ. They were interpolated to 4×4×4 wavevectors, with the long-ranged forces of the Born charges. A mode's diffusivity sums its couplings to the others by the heat flux, and we gave that sum's delta function a Gaussian's standard deviation of 1.1 meV, which is four spacings of the lower half of the modes. The modes have Bose–Einstein statistics, and the structure is frozen at every temperature. Anharmonicity, the long free paths of sound waves, any electrons' heat and a film's interfaces are left out.", "known_error": "It usually reads low, and it failed its check on films. For about 55 bulk oxide glasses at room temperature, it gave a median 0.8 of the measured value, and 0.65 to 1.1 for eight in ten. About a quarter of those were measured as diffusivities, which we multiplied by our own heat capacities. For 19 oxide and nitride films the median was 0.8 too, but that range was 0.5 to 1.6, and it predicted the changes between one laboratory's films no better than assuming none. In–Zn and In–Ga–Zn oxides read 0.45 to 0.75, and no oxide of Hf or Zr could be checked. Other temperatures are nearly unchecked, and the cold values can be much lower still, as Si₃N₄'s was at 100 K.", "at_300_k_w_per_m_k": 0.782, "along_x_y_and_z_at_300_k_w_per_m_k": [0.736, 0.799, 0.812], "by_temperature_w_per_m_k": {"100 K": 0.443, "150 K": 0.58, "200 K": 0.673, "250 K": 0.737, "300 K": 0.782, "400 K": 0.838, "500 K": 0.869, "600 K": 0.887}}, "dielectric_response": {"method": "Perturbation theory in r²SCAN+rVV10 by our DFT code, on a shifted 2×2×2 mesh, with the ions' part from the harmonic modes at Γ. One soft mode can dominate that part in a cell.", "known_error": "These weren't themselves checked against measurements. In 356 oxide cells both constants were a median 2% above those of a method in VASP, whose static constant erred by about 25% against measured oxides. That one was 1.6 to 1.8 times too high for five of nine films with much La or Zr, and only 0.4 to 0.6 of the four highest measured constants, those of Nb₂O₅, SrTa₂O₆, LaLuO₃ and a bismuth borate.", "electronic_dielectric_constant": 4.05, "static_dielectric_constant": 13.3, "mean_born_charges_e": {"Ga": 2.95, "In": 3.36, "O": -2.04, "Sn": 3.9}}, "run_times": ["r²SCAN+rVV10 relaxation, perturbation theory with a field and Allen–Feldman sums in our DFT code (98 atoms): 660 s on 16 vCPUs (AMD EPYC)."]}